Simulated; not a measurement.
{"step": "CH2CCHC(CH2)O* → CH2CCHCCH2* + O*", "face": "NiSi(010)", "about": "Part of a network of reactions for the thermal atomic layer deposition of NiSi on itself. The slab was cut from the crystal at rev-vdW-DF2's lattice (a = 5.156, b = 3.364, c = 5.600 Å), and is 6.7 Å thick, with its lowest 40% of atoms held and Ni and Si outermost. In rev-vdW-DF2 its surface energy is 16% above that of the lowest face that was tried, (111), at chemical potentials midway between those of the film's equilibria with its two neighbouring solids. In rev-vdW-DF2's tests of this slab with Cl, CO and an adatom, a finer k-mesh than the energies' moved an energy of adsorption by up to 0.01 eV (0.9%), a wider cell (where the site was the same) by 0.05 eV (3.9%), and more held layers by 0.03 eV (2.3%), where the percentages are of those energies' mean size. Large adsorbates in the wide cell also shift the top atoms sideways, by up to 0.5 Å, which those tests don't cover. ", "method": "Plane-wave PAW DFT in our DFT code. rev-vdW-DF2 made the structures and vibrations, from starts that learned potentials proposed, and r²SCAN+rVV10, optB88-vdW and RPBE are single points on those structures. optB88-vdW is close kin to rev-vdW-DF2, so their agreement shows little, and RPBE has no dispersion, so it binds large fragments too weakly. A star marks what is adsorbed. Each fragment is alone in its cell on a clean face, where a film that grows is crowded and rough. Energies are electronic, with no zero-point energy unless they say so. The slab is Ni40Si40, with its lowest 32 atoms held, in a cell of 1.16 nm² by 22.5 Å, with a dipole correction. Its k-mesh is 2×2 shifted for structures and 3×3 shifted for energies, which are extrapolated from a Gaussian smearing of 0.2 eV. Each energy had a search for lower electronic states. rev-vdW-DF2's also tested for a magnet, and the other methods have spin only where it found one. Wavenumbers are with the slab held still, so by the reduced mass the stretch of a bond to one of its atoms is too low, by up to about half where that atom is much the lighter. Reactants and products are each at their lowest found, and apart, from runs that aren't among those timed here. Atoms count as bonded within 1.22 times the sum of their covalent radii plus 0.1 Å, and hollows of different stacking aren't told apart.", "search": "The learned potential PET-MAD began 18 scans and 40 guesses with the bonds half made, and refined the lowest, which it also tried at 24 other places. Another learned potential climbed from 32 copies of the lowest tops. DFT tried 3 of the lowest paths, and a lower one may exist. Moves between sites and conformers are taken to be faster than the step. One calculator jumped between all these structures, which is the likely cause of any warning on its trajectory's energy.", "known_errors": ["Against 15 barriers of small molecules on Ru, Rh, Ir and NiAl, derived from measurements (three are those of functionals that match molecular beams, one of them RPBE), the mean absolute error was 0.41 eV (46% of the mean size) in rev-vdW-DF2, 0.50 (55%) in r²SCAN+rVV10, 0.35 (39%) in optB88-vdW and 0.16 (18%) in RPBE. On average rev-vdW-DF2 put the 7 from the gas 0.56 eV (77%) too low, the 5 splittings on the surface 0.29 eV (31%) too low and the 3 recombinations 0.28 eV (22%) too high. In rev-vdW-DF2, 29 differences between them of over 0.2 eV (0.87 on average) were 58% off, and 86% had the right sign. So rev-vdW-DF2 missed our pass mark (0.2 eV and 25%, with differences under 50% off and 85% right in sign). RPBE met it. Trends between faces are barely tested. No measured case had a halogen, a precursor or a large ligand, or was on Mo or a silicide.", "A random 162 steps were searched again on PET-MAD alone, about three times as hard and from another seed. In rev-vdW-DF2 its top was over 0.1 eV lower (about 14% of a typical barrier) in 24, and that much higher in 11. Only 10 of the lower ones were converged saddles that lead to the products, and those were at most 0.5 eV lower.", "As a test of the program alone, VASP made r²SCAN+rVV10 single points on the same structures for 1099 steps of smaller fragments without spin. Its barriers differed from our DFT code's by a mean 0.004 eV (0.6% of their mean size), and by at most 0.03."], "outcome": "The top is a saddle that was converged on DFT's forces, with a negative curvature along its mode. DFT relaxations from its two sides gave the structures before and after it. Those could stop at 0.05 eV/Å, so either may be a shelf and no true minimum.", "top_above_the_reactants_eV": {"rev-vdW-DF2": 1.0, "r²SCAN+rVV10": 1.16, "optB88-vdW": 1.01, "RPBE": 1.03, "range": "0.16 eV, 15% of their mean size (0.16 eV without RPBE)"}, "reaction_energy_eV": {"rev-vdW-DF2": -0.92, "r²SCAN+rVV10": -1.0, "optB88-vdW": -0.99, "RPBE": -0.94, "range": "0.08 eV, 8% of their mean size (0.08 eV without RPBE)", "signs": "agree"}, "rates": {"about": "By transition-state theory, at kT/h over the highest in free energy of the top and the two sides, with no tunnelling, diffusion or count of equivalent paths. Where two fragments meet, a constant is per site, and is to be multiplied by both coverages. The adsorbate's atoms vibrate harmonically on a rigid slab, with imaginary modes and those under 50 cm⁻¹ raised to that, which understates the entropy of what is loosely bound.", "°C": [200, 300, 400], "forward": {"rev-vdW-DF2_zero_point_change_to_the_top_eV": -0.09, "rev-vdW-DF2_prefactor_over_the_top_at_300_°C_per_s": "7.4e+12", "log10_rate_constant_per_s": {"rev-vdW-DF2": [3.0, 4.8, 6.0], "r²SCAN+rVV10": [1.4, 3.4, 4.9], "optB88-vdW": [3.0, 4.8, 6.0], "RPBE": [2.7, 4.6, 5.9], "range": [1.6, 1.4, 1.1], "range_without_RPBE": [1.6, 1.4, 1.1]}}, "backward": {"rev-vdW-DF2_zero_point_change_to_the_top_eV": -0.05, "rev-vdW-DF2_prefactor_over_the_top_at_300_°C_per_s": "7.7e+12", "log10_rate_constant_per_s": {"rev-vdW-DF2": [-7.2, -3.6, -1.2], "r²SCAN+rVV10": [-9.7, -5.7, -2.9], "optB88-vdW": [-7.9, -4.2, -1.7], "RPBE": [-7.6, -4.0, -1.4], "range": [2.5, 2.1, 1.7], "range_without_RPBE": [2.5, 2.1, 1.7]}}}, "in_rev-vdW-DF2": {"apart": {"CH2CCHC(CH2)O*": "C to 1 Si (×2); C to 1 Ni (×3); O to 1 Si", "CH2CCHCCH2*": "C to 1 Si (×2); C to 1 Ni (×2); C to 1 Ni and 1 Si", "O*": "O to 2 Si"}, "along_the_path": {"before": {"eV_against_the_top_on_the_structures_mesh": -0.94, "parting_C7–O11_Å": 1.38, "bonded": "C to 1 Si; C to 1 Ni and 1 Si; C to 1 Ni (×2); O to 1 Si"}, "top": {"eV_against_the_top_on_the_structures_mesh": 0.0, "parting_C7–O11_Å": 1.92, "bonded": "C to 1 Si; C to 1 Ni and 1 Si; C to 1 Ni (×3); O to 2 Si"}, "after": {"eV_against_the_top_on_the_structures_mesh": -1.11, "parting_C7–O11_Å": 3.05, "bonded": "C to 1 Si; C to 1 Ni and 1 Si; C to 1 Ni (×2); C to 2 Ni; O to 2 Si"}}, "at_the_top": {"bonds_to_the_slab_Å": {"C1–Si(s)": [1.96], "C4–Si(s)": [1.87], "C4–Ni(s)": [2.11], "C5–Ni(s)": [2.08], "C7–Ni(s)": [2.0], "C8–Ni(s)": [2.13], "O11–Si(s)": [1.79, 1.87]}, "own_bonds_Å": {"C1–C4": 1.5, "C4–C5": 1.43, "C5–C7": 1.45, "C7–C8": 1.38}, "bader_charge_e": -2.65, "bader_charges_e": {"C1": -0.59, "C4": -0.72, "C5": -0.07, "C7": -0.07, "C8": -0.07, "O11": -1.37}, "work_function_eV": {"clean": 5.01, "with_it": 4.32}, "d_band_centre_of_the_bonded_atoms_when_clean_eV": -1.77, "largest_move_of_a_slab_atom_Å": 0.41, "wavenumbers_cm-1": "407i 174 200 212 281 297 348 388 416 454 468 483 562 577 667 683 818 842 901 970 1010 1077 1095 1200 1308 1361 1375 1461 2917 2964 3018 3026 3098", "structure_Å": "C1 0.00 0.00 1.71; H2 0.73 -0.53 2.34; H3 -0.31 0.91 2.25; C4 -1.17 -0.89 1.37; C5 -2.48 -0.70 1.89; H6 -2.68 0.08 2.63; C7 -3.53 -1.65 1.61; C8 -3.93 -2.87 2.12; H9 -3.26 -3.38 2.82; H10 -4.98 -3.16 2.18; O11 -5.18 -0.79 1.13; Si(s) 0.95 0.52 0.09; Si(s) -1.06 -2.12 -0.03; Ni(s) -2.51 -0.32 -0.15; Ni(s) -3.24 -2.94 0.11; Si(s) -4.65 0.43 -0.07; Si(s) -6.40 -1.74 0.08"}}, "run_times": ["a search for a fragment's poses with the learned potential PET-MAD (91 atoms): 811 s on 16 vCPUs (AMD EPYC).", "a search for a step's saddles with the learned potential PET-MAD (91 atoms): 697 s on 16 vCPUs (AMD EPYC).", "rev-vdW-DF2 search for a saddle and its ends in our DFT code, with the learned potential PET-MAD choosing the steps (91 atoms): 722 s on 16 vCPUs (AMD EPYC).", "rev-vdW-DF2 relaxation of a slab in our DFT code (80 atoms): 40 s on 16 vCPUs (Intel Xeon).", "rev-vdW-DF2 single point on a slab in our DFT code, with a search for lower electronic states, 3 runs (80 to 91 atoms): 25 to 288 s each on 16 vCPUs (AMD EPYC, Intel Xeon).", "r²SCAN+rVV10 single point on a slab in our DFT code, with a search for lower electronic states, 2 runs (80 to 91 atoms): 243 to 263 s each on 16 vCPUs (Intel Xeon).", "optB88-vdW single point on a slab in our DFT code, with a search for lower electronic states, 2 runs (80 to 91 atoms): 48 to 73 s each on 16 vCPUs (AMD EPYC, Intel Xeon).", "RPBE single point on a slab in our DFT code, with a search for lower electronic states, 2 runs (80 to 91 atoms): 28 to 129 s each on 16 vCPUs (AMD EPYC, Intel Xeon).", "searches for saddles and their ends with a learned potential, and not DFT (91 atoms): 25 s on one shared H100.", "rev-vdW-DF2 force constants of an adsorbate by finite differences in our DFT code, 2 runs (91 atoms): 542 to 563 s each on 16 vCPUs (AMD EPYC)."]}